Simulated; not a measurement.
{"formula": "ZnBe3Se4", "space_group": "P-43m", "property": "shifts of the vibrations at Γ with pressure", "method": {"name": "harmonic modes at Γ, from force constants by perturbation theory in r²SCAN, in cells with 2% less and more volume, with the shape and atoms relaxed", "program": "The DFT code, with our own scripts for the modes and their slopes", "known_error": "In our tests on 14 insulators without moments, half of 62 measured slopes, all under 10 cm⁻¹ per GPa, were met within 0.4, and nine in ten within 1.1."}, "notes": ["A Grüneisen parameter is −d ln ν/d ln V, and a slope is that times the frequency over the bulk modulus, both at zero pressure and 0 K.", "In our tests, two codes' Grüneisen parameters differed by up to 0.15 for lines above 170 cm⁻¹, and mostly by up to 0.4 for those from 90 to 150, and none under 90 was compared. For a line near 90 cm⁻¹ that pressure softens fast, they were −5.9 and −4.4.", "Polar modes are taken at their transverse frequencies.", "The remaining notes are on the crystal's structure and ground state.", "The gap in r²SCAN is typically 20 to 30% too narrow, by our tests."], "structure": {"cell": {"a": 5.293}, "sites": [["Zn", "1a", 0, 0, 0], ["Be", "3c", 0, 0.5, 0.5], ["Se", "4e", 0.2618, 0.2618, 0.2618]], "relaxed_in": "r²SCAN", "starting_structure": "a calculated one, made by putting other elements into a structure from the Materials Project or the Crystallography Open Database and relaxing it with the learned potential PET-OMat"}, "values": {"highest_mode_slope_cm-1_per_GPa": 8.0, "highest_mode_gruneisen_parameter": 1.1, "least_gruneisen_parameter_of_modes_from_50_cm-1": -0.3, "modes": [{"frequency_cm-1": 107, "symmetry": "T2", "allowed_in": "Raman and infrared", "gruneisen_parameter": -0.3, "slope_cm-1_per_GPa": -0.4, "kinetic_energy_and_motion": "Se 59%, Zn 37%"}, {"frequency_cm-1": 140, "symmetry": "T1", "allowed_in": "neither Raman nor infrared", "gruneisen_parameter": -0.1, "slope_cm-1_per_GPa": -0.3, "kinetic_energy_and_motion": "Se 93%"}, {"frequency_cm-1": 207, "symmetry": "E", "allowed_in": "Raman", "gruneisen_parameter": 1.13, "slope_cm-1_per_GPa": 3.1, "kinetic_energy_and_motion": "Se 100%"}, {"frequency_cm-1": 230, "symmetry": "A1", "allowed_in": "Raman", "gruneisen_parameter": 1.17, "slope_cm-1_per_GPa": 3.5, "kinetic_energy_and_motion": "Se 100%"}, {"frequency_cm-1": 240, "symmetry": "T2", "allowed_in": "Raman and infrared", "gruneisen_parameter": 1.55, "slope_cm-1_per_GPa": 4.9, "kinetic_energy_and_motion": "Se 53%, Zn 47%; stretches Zn–Se"}, {"frequency_cm-1": 404, "symmetry": "T1", "allowed_in": "neither Raman nor infrared", "gruneisen_parameter": 2.07, "slope_cm-1_per_GPa": 11.0, "kinetic_energy_and_motion": "Be 93%; stretches Be–Se"}, {"frequency_cm-1": 451, "symmetry": "T2", "allowed_in": "Raman and infrared", "gruneisen_parameter": 1.8, "slope_cm-1_per_GPa": 10.7, "kinetic_energy_and_motion": "Be 91%; stretches Be–Se"}, {"frequency_cm-1": 552, "symmetry": "T2", "allowed_in": "Raman and infrared", "gruneisen_parameter": 1.1, "slope_cm-1_per_GPa": 8.0, "kinetic_energy_and_motion": "Be 99%; stretches Be–Se"}], "bulk_modulus_GPa": 76}, "ground_state": {"method": "r²SCAN", "program": "dft", "energy_above_hull_meV_per_atom": 25, "magnetic_order": "none"}, "notes_on_the_results": {"notes": ["A separate calculation of its harmonic spectrum, by frozen waves, found no imaginary mode at its own wavevectors."]}, "run_times": {"this_property": ["r²SCAN relaxation in a fixed cell, 3 runs (8 atoms, 256 k-points): from 8 s (1 step) to 12 s (2 steps) on 4 vCPUs (AMD EPYC), summing to 31 s.", "r²SCAN DFPT Γ-point phonons with their ground state, 3 runs (8 atoms, 54 k-points): 27 s each on 4 vCPUs (Intel Xeon), summing to 81 s.", "Together these used 7.5 vCPU-minutes."]}}